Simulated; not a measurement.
{"material": "amorphous SiO₂/largely crystalline HfO₂ with an oxide layer of 50% Ta and 50% V", "family": "dipole layers between amorphous silica and largely crystalline hafnia", "design": {"dopant": "Ta", "codopant": "V", "share": 50}, "added_cations_1e14_per_cm2": {"Ta": 3.63, "V": 3.63}, "method": "Learned potentials made this structure. NEP89 quenched the two films, and PET-MAD relaxed them, and then, with every mass set to 25 u, melted the middle of the stack at 5000 K, held it at 3200 K for 4.5 ps, cooled it to 1400 K in 9 ps and then to 100 K, and relaxed it. r²SCAN at 500 eV (PAW, Γ point, dipole correction) then relaxed it for up to 12 steps, towards 0.12 eV/Å. Atoms tagged 0 stayed where the potentials put them, and those tagged 2 moved as one body. The undoped stacks' and crystalline oxides' values were calculated beforehand in the DFT code, with the same PAW files. A threshold shift is the vacuum step of a blank, which is the same stack with a layer of HfO₂, less this stack's.", "check_against_measurements": "This method missed its check: for six elements, differences between mean shifts were 0.32 V off, where 0.25 was allowed and predicting no change gives 0.44. That supports a large change's direction, and not its size. The other quantities are unchecked. No measured shift was compared for V.", "limits": "There is no silicon channel, gate metal or fixed charge, and the layer was put at the interface by hand. The potentials have no explicit long-range electrostatics. PET-MAD's energies favour large dipoles more than r²SCAN's do, so it probably exaggerates differences between layers. The slab's free faces can set its gap. The melt's height is fixed by an assumed volume for each oxide, which the added thickness mostly repeats.", "note": "This is one small glass. Its step scatters from glass to glass by 0.6 to 1.2 V, depending on the layer, so only the mean of many is a prediction. A state's shares are as the DFT code divides it among the atoms, and another division would give other shares.", "zero_of_the_shifts": "The blank only adds HfO₂ to HfO₂, which should shift nothing, yet its vacuum step lies 0.26 ± 0.05 V from that of the stack with no layer, for an unknown cause. So the zero of these shifts is unsure by about that much, and those from the blank were mostly more negative than the measured ones.", "threshold_shift_of_all_cells_V": {"mean": -0.324, "standard_error": 0.056, "cells": 124, "mean_from_the_stack_with_no_layer": -0.07}, "r2SCAN": {"vacuum_step_hafnia_less_silica_eV": -1.245, "slab_gap_eV": 2.036, "highest_filled_state_shares": {"O": 0.92, "Si": 0.0, "Hf": 0.04, "Ta": 0.0, "V": 0.03}, "lowest_empty_state_shares": {"O": 0.25, "Si": 0.0, "Hf": 0.02, "Ta": 0.02, "V": 0.71}, "threshold_shift_V": -0.299, "largest_force_left_eV_per_angstrom": 0.052, "dopants": {"Ta": {"effective_coordination_number": 4.77, "oxygen_bond_angstrom": 1.915, "share_of_its_oxygens_on_Si": 0.38, "share_of_its_oxygens_on_Hf": 0.19}, "V": {"effective_coordination_number": 3.85, "oxygen_bond_angstrom": 1.733, "share_of_its_oxygens_on_Si": 0.06, "share_of_its_oxygens_on_Hf": 0.65}}, "Si_O_Si_bridges": 44, "oxygens_on_one_Si": 8, "O_O_bonds": 0}, "structure_from_the_learned_potentials": {"cell_angstrom": [10.5, 10.5, 30.0], "elements": "O Si Si Si O O O Si O O O O O O O Si O O Si Si O O Si O O Si O O Si O Si O Si O Si O O O Si O O O O O Si Si O O O Si O O O O Si O O Si O O O O O Si O Si O Si Si Si O O O O O Hf O Hf O O Hf Hf Hf Hf Hf O O O Hf O O O O Hf O Hf O O O O O O O O O O O O O Hf O Hf Hf O Hf Hf O O O O Hf Hf O O O Hf O O Hf O Hf Hf Hf O O O Hf O O O O Hf O O O O O O Ta V O O O Ta O O V O V O O O O Ta O Ta O O O O V O", "tags": "1110101001101010110001001000111010000111111011110110101010000101001110101111211111112121212222212212122212221221222111112111222111222211221221211111111111111111111111111111", "positions_angstrom": [[4.182, 9.119, 10.245], [7.225, 9.638, 10.357], [3.612, 7.612, 10.456], [6.634, 8.382, 7.451], [10.311, 9.104, 15.342], [3.826, 2.789, 8.766], [8.715, 10.302, 10.408], [9.465, 2.589, 8.218], [0.504, 2.255, 7.755], [8.914, 6.694, 12.629], [2.311, 7.533, 9.448], [0.215, 10.23, 7.712], [7.038, 8.442, 11.47], [9.564, 5.928, 6.031], [6.134, 0.233, 10.857], [0.152, 10.073, 6.077], [2.311, 5.179, 12.234], [3.842, 1.32, 10.746], [8.408, 1.641, 5.782], [4.251, 2.934, 7.226], [5.741, 6.997, 7.453], [4.884, 2.025, 17.318], [5.97, 5.375, 7.374], [7.142, 5.053, 6.31], [7.081, 5.306, 11.219], [5.689, 0.572, 6.044], [8.088, 7.968, 6.908], [10.138, 7.206, 8.342], [9.77, 1.042, 10.589], [3.204, 7.527, 12.035], [5.77, 5.133, 10.282], [8.391, 1.663, 7.417], [3.742, 2.845, 10.335], [6.766, 9.087, 8.893], [2.854, 0.858, 6.09], [1.548, 0.157, 5.417], [4.211, 0.313, 5.374], [0.77, 0.745, 9.934], [0.761, 6.966, 9.519], [8.452, 3.947, 13.101], [4.87, 3.891, 10.857], [10.131, 9.256, 12.765], [1.045, 5.383, 9.756], [4.683, 4.481, 6.927], [10.229, 7.674, 12.398], [2.418, 6.556, 13.078], [3.077, 6.364, 14.541], [9.198, 2.318, 9.762], [3.076, 2.492, 6.164], [9.858, 3.142, 12.788], [3.872, 5.897, 17.114], [6.43, 4.784, 8.809], [0.077, 7.612, 10.83], [9.149, 4.119, 7.822], [7.871, 5.386, 12.638], [2.651, 0.53, 7.7], [4.767, 6.453, 10.204], [9.586, 7.378, 6.808], [9.504, 0.503, 5.383], [8.792, 3.213, 5.383], [6.974, 1.133, 5.193], [2.223, 3.217, 10.699], [6.045, 9.573, 6.538], [4.552, 10.45, 11.101], [5.433, 1.809, 7.08], [8.686, 4.574, 6.328], [9.798, 1.654, 12.094], [10.395, 10.141, 14.13], [1.388, 4.519, 11.081], [1.196, 0.878, 8.334], [7.566, 1.757, 16.375], [10.424, 8.464, 5.911], [7.819, 8.916, 14.296], [1.358, 2.492, 21.251], [2.806, 7.724, 19.097], [2.775, 8.874, 17.253], [10.106, 1.204, 22.992], [2.932, 3.717, 20.725], [4.882, 10.457, 20.855], [3.553, 5.434, 19.956], [4.758, 1.37, 19.357], [8.319, 6.667, 19.238], [10.047, 9.074, 20.646], [6.753, 9.36, 20.7], [6.606, 4.983, 24.38], [9.229, 8.916, 18.847], [4.858, 8.935, 24.745], [8.337, 2.593, 21.218], [4.858, 7.567, 23.274], [10.361, 2.222, 19.064], [3.102, 3.733, 22.794], [6.606, 6.451, 22.986], [10.11, 3.732, 22.797], [10.106, 4.982, 24.383], [3.104, 1.204, 22.989], [10.099, 3.398, 20.605], [4.853, 3.686, 24.745], [1.359, 8.932, 24.746], [3.177, 9.64, 15.495], [10.105, 6.452, 22.99], [6.315, 10.481, 18.757], [1.358, 3.685, 24.757], [1.355, 0.875, 24.807], [8.356, 0.878, 24.806], [6.701, 8.022, 19.018], [8.352, 6.13, 24.804], [6.613, 3.731, 22.797], [4.857, 0.876, 24.799], [10.458, 6.975, 19.484], [4.857, 2.317, 23.273], [6.614, 8.98, 22.791], [1.383, 1.051, 18.705], [1.355, 7.567, 23.272], [1.355, 6.128, 24.804], [8.357, 7.569, 23.272], [10.027, 8.291, 17.1], [8.709, 4.82, 20.06], [1.152, 4.919, 20.675], [6.386, 4.28, 16.828], [4.874, 2.832, 21.01], [10.106, 10.229, 24.377], [3.024, 9.173, 20.653], [1.222, 10.285, 20.392], [1.547, 5.435, 18.137], [3.108, 6.452, 22.99], [6.608, 10.232, 24.376], [10.108, 8.981, 22.79], [8.422, 10.282, 20.954], [6.866, 3.866, 20.644], [6.242, 0.72, 14.011], [1.355, 2.32, 23.281], [8.358, 2.321, 23.279], [3.105, 10.228, 24.376], [8.361, 3.686, 24.756], [7.892, 9.343, 16.76], [1.191, 0.603, 14.142], [3.105, 4.981, 24.381], [6.61, 1.203, 22.986], [4.784, 7.842, 20.932], [4.858, 6.129, 24.807], [8.36, 8.935, 24.747], [4.823, 6.794, 19.15], [3.105, 8.98, 22.789], [6.571, 2.624, 19.103], [8.302, 7.704, 21.115], [2.176, 4.152, 15.731], [1.477, 7.856, 21.218], [2.958, 2.352, 19.225], [7.56, 0.234, 15.248], [1.525, 6.258, 19.547], [6.758, 6.043, 13.643], [4.824, 8.232, 17.531], [0.907, 7.075, 13.321], [1.777, 2.248, 15.051], [1.462, 1.676, 16.733], [3.556, 1.739, 14.572], [2.533, 5.784, 16.185], [1.537, 7.334, 16.581], [6.297, 9.302, 17.523], [5.648, 10.186, 16.163], [6.369, 5.577, 19.648], [3.342, 10.331, 18.764], [0.314, 3.096, 14.08], [6.707, 7.928, 13.285], [5.183, 8.562, 13.993], [4.422, 0.008, 14.404], [8.874, 6.691, 17.355], [10.456, 4.155, 11.679], [1.02, 9.708, 17.739], [4.001, 10.257, 12.606], [6.41, 2.764, 17.299], [9.152, 0.691, 14.393]]}, "structure_after_r2SCAN": {"cell_angstrom": [10.5, 10.5, 30.0], "elements": "O Si Si Si O O O Si O O O O O O O Si O O Si Si O O Si O O Si O O Si O Si O Si O Si O O O Si O O O O O Si Si O O O Si O O O O Si O O Si O O O O O Si O Si O Si Si Si O O O O O Hf O Hf O O Hf Hf Hf Hf Hf O O O Hf O O O O Hf O Hf O O O O O O O O O O O O O Hf O Hf Hf O Hf Hf O O O O Hf Hf O O O Hf O O Hf O Hf Hf Hf O O O Hf O O O O Hf O O O O O O Ta V O O O Ta O O V O V O O O O Ta O Ta O O O O V O", "tags": "1110101001101010110001001000111010000111111011110110101010000101001110101111211111112121212222212212122212221221222111112111222111222211221221211111111111111111111111111111", "positions_angstrom": [[4.177, 8.969, 10.377], [7.245, 9.55, 10.382], [3.572, 7.477, 10.57], [6.634, 8.382, 7.451], [10.286, 8.794, 15.387], [3.826, 2.789, 8.766], [8.718, 10.248, 10.38], [9.465, 2.589, 8.218], [0.504, 2.255, 7.755], [8.847, 6.497, 12.678], [2.278, 7.394, 9.55], [0.215, 10.23, 7.712], [7.158, 8.304, 11.448], [9.564, 5.928, 6.031], [6.144, 0.085, 10.981], [0.152, 10.073, 6.077], [2.351, 5.031, 12.186], [3.864, 1.166, 10.652], [8.408, 1.641, 5.782], [4.251, 2.934, 7.226], [5.741, 6.997, 7.453], [4.918, 1.489, 17.432], [5.97, 5.375, 7.374], [7.142, 5.053, 6.31], [7.084, 5.119, 11.235], [5.689, 0.572, 6.044], [8.088, 7.968, 6.908], [10.138, 7.206, 8.342], [9.767, 0.985, 10.571], [3.133, 7.401, 12.14], [5.76, 5.012, 10.304], [8.391, 1.663, 7.417], [3.75, 2.715, 10.33], [6.766, 9.087, 8.893], [2.854, 0.858, 6.09], [1.548, 0.157, 5.417], [4.211, 0.313, 5.374], [0.773, 0.708, 9.927], [0.718, 6.837, 9.539], [8.46, 3.751, 13.148], [4.891, 3.744, 10.864], [10.089, 9.014, 12.811], [0.98, 5.24, 9.761], [4.683, 4.481, 6.927], [10.18, 7.443, 12.428], [2.377, 6.346, 13.126], [3.003, 6.074, 14.587], [9.217, 2.288, 9.764], [3.076, 2.492, 6.164], [9.885, 2.965, 12.848], [3.88, 5.565, 17.132], [6.43, 4.784, 8.809], [-0.01, 7.412, 10.855], [9.149, 4.119, 7.822], [7.834, 5.161, 12.676], [2.651, 0.53, 7.7], [4.746, 6.328, 10.311], [9.586, 7.378, 6.808], [9.504, 0.503, 5.383], [8.792, 3.213, 5.383], [6.974, 1.133, 5.193], [2.222, 3.067, 10.687], [6.045, 9.573, 6.538], [4.551, 10.333, 11.178], [5.433, 1.809, 7.08], [8.686, 4.574, 6.328], [9.786, 1.512, 12.102], [10.369, 9.853, 14.194], [1.384, 4.369, 11.075], [1.196, 0.878, 8.334], [7.659, 1.334, 16.601], [10.424, 8.464, 5.911], [7.774, 8.605, 14.387], [1.404, 2.009, 21.367], [2.826, 7.277, 19.191], [2.815, 8.462, 17.352], [10.143, 0.727, 23.11], [2.967, 3.251, 20.841], [4.909, 9.982, 20.977], [3.574, 4.972, 20.021], [4.787, 0.906, 19.493], [8.41, 6.21, 19.311], [10.086, 8.614, 20.784], [6.784, 8.865, 20.82], [6.643, 4.506, 24.499], [9.349, 8.351, 18.974], [4.894, 8.458, 24.863], [8.364, 2.131, 21.334], [4.894, 7.09, 23.393], [10.372, 1.737, 19.193], [3.138, 3.255, 22.913], [6.643, 5.974, 23.104], [10.146, 3.255, 22.916], [10.142, 4.504, 24.502], [3.141, 0.726, 23.108], [10.134, 2.927, 20.721], [4.89, 3.209, 24.863], [1.395, 8.454, 24.865], [3.251, 9.274, 15.611], [10.142, 5.974, 23.108], [6.351, 10.031, 18.882], [1.395, 3.208, 24.875], [1.392, 0.397, 24.925], [8.393, 0.401, 24.924], [6.784, 7.57, 19.096], [8.389, 5.652, 24.922], [6.65, 3.253, 22.916], [4.894, 0.399, 24.917], [10.507, 6.411, 19.669], [4.893, 1.84, 23.392], [6.65, 8.503, 22.91], [1.416, 0.624, 18.796], [1.392, 7.089, 23.39], [1.392, 5.651, 24.922], [8.393, 7.091, 23.391], [10.044, 7.907, 17.133], [8.743, 4.335, 20.146], [1.206, 4.401, 20.719], [6.294, 3.807, 16.901], [4.909, 2.358, 21.142], [10.143, 9.751, 24.496], [3.044, 8.706, 20.76], [1.247, 9.809, 20.47], [1.589, 5.03, 18.16], [3.144, 5.975, 23.108], [6.645, 9.755, 24.495], [10.145, 8.504, 22.909], [8.451, 9.8, 21.043], [6.914, 3.42, 20.766], [6.236, 0.492, 14.279], [1.392, 1.842, 23.399], [8.395, 1.844, 23.397], [3.142, 9.751, 24.494], [8.398, 3.209, 24.874], [7.989, 8.961, 16.9], [1.176, 0.292, 14.214], [3.142, 4.504, 24.5], [6.646, 0.726, 23.105], [4.831, 7.369, 21.02], [4.894, 5.651, 24.925], [8.396, 8.458, 24.866], [4.869, 6.331, 19.25], [3.142, 8.503, 22.908], [6.56, 2.211, 19.214], [8.33, 7.23, 21.228], [2.182, 3.813, 15.793], [1.519, 7.39, 21.337], [3.0, 1.906, 19.331], [7.612, -0.13, 15.402], [1.588, 5.78, 19.61], [6.694, 5.823, 13.646], [4.865, 7.832, 17.698], [0.839, 6.798, 13.339], [1.744, 1.918, 15.161], [1.414, 1.349, 16.841], [3.538, 1.428, 14.772], [2.52, 5.437, 16.241], [1.525, 6.975, 16.655], [6.364, 8.861, 17.648], [5.718, 9.685, 16.259], [6.414, 5.127, 19.75], [3.364, 9.881, 18.88], [0.319, 2.829, 14.144], [6.739, 7.701, 13.228], [5.182, 8.376, 13.825], [4.438, -0.274, 14.509], [8.965, 6.259, 17.425], [10.496, 4.004, 11.768], [1.053, 9.325, 17.784], [3.989, 10.249, 12.689], [6.406, 2.309, 17.419], [9.12, 0.398, 14.443]]}, "run_times": ["melt and quench of 2 cells with the learned potential PET-MAD, 64 runs (172 atoms): 1,992 to 7,139 s each on 4 vCPUs (AMD EPYC, Intel Xeon).", "r²SCAN relaxation, 128 runs (172 atoms): 123 to 1,000 s each on 16 vCPUs (AMD EPYC, Intel Xeon).", "HSE06 single point, 4 runs (172 atoms): 624 to 1,039 s each on 16 vCPUs (AMD EPYC, Intel Xeon)."]}